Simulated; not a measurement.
{"formula": "Ag3PSe4", "space_group": "I-42m", "property": "Raman spectrum", "method": {"name": "harmonic modes at Γ, from force constants by displacements in r²SCAN+rVV10, and Born charges and Raman tensors by perturbation theory in r²SCAN, with Placzek's formula for a powder's areas at 532 nm and 300 K, off resonance", "program": "The DFT code, with our own scripts for the modes, their symmetries and their areas", "known_error": "In our tests on 40 insulators, half of 110 measured Raman lines were met within 1.4%, and nine in ten within 7%; none of those crystals had an imaginary mode at Γ."}, "notes": ["Strongest means of largest area. Widths aren't calculated, and a narrow line may stand taller.", "A mode whose frequency is imaginary or zero has no Raman strength.", "Only a few kinds of bond are examined in naming a mode's motion, so it may also stretch others.", "A negative frequency is an imaginary one.", "Stability away from Γ wasn't calculated.", "The remaining notes are on the crystal's structure and ground state.", "r²SCAN+rVV10 puts Cu's and Ag's filled d levels too high, so such a compound's gap is typically 0.6 to 1.1 eV too narrow, and can close."], "caution": "Some of these results are doubtful; see the notes after them.", "structure": {"cell": {"a": 5.931, "c": 11.221}, "sites": [["Ag", "2a", 0, 0, 0], ["Ag", "4d", 0, 0.5, 0.25], ["P", "2b", 0, 0, 0.5], ["Se", "8i", 0.2183, 0.2183, 0.386]], "relaxed_in": "r²SCAN+rVV10", "starting_structure": "a calculated one from the Open Quantum Materials Database"}, "values": {"lines_allowed_by_symmetry": 14, "strongest_line_cm-1": null, "strongest_line_percent_of_area": null, "strongest_line_efficiency_1e-9_per_cm_per_sr": null, "total_efficiency_1e-9_per_cm_per_sr": null, "lines": [{"frequency_cm-1": -26, "symmetry": "E", "area_percent_of_strongest": null, "kinetic_energy_and_motion": "Ag 68%, Se 32%"}, {"frequency_cm-1": 34, "symmetry": "B1", "area_percent_of_strongest": null, "kinetic_energy_and_motion": "Ag 78%, Se 22%"}, {"frequency_cm-1": 57, "symmetry": "B2", "area_percent_of_strongest": null, "kinetic_energy_and_motion": "Ag 85%"}, {"frequency_cm-1": 62, "symmetry": "E", "area_percent_of_strongest": null, "kinetic_energy_and_motion": "Ag 77%, Se 19%"}, {"frequency_cm-1": 111, "symmetry": "E", "area_percent_of_strongest": null, "kinetic_energy_and_motion": "Ag 58%, Se 37%; stretches Ag–Se"}, {"frequency_cm-1": 126, "symmetry": "B2", "area_percent_of_strongest": null, "kinetic_energy_and_motion": "Ag 59%, Se 37%; stretches Ag–Se"}, {"frequency_cm-1": 153, "symmetry": "A1", "area_percent_of_strongest": null, "kinetic_energy_and_motion": "Se 100%; bends PSe₄ groups"}, {"frequency_cm-1": 153, "symmetry": "E", "area_percent_of_strongest": null, "kinetic_energy_and_motion": "Se 68%, Ag 32%; turns PSe₄ groups"}, {"frequency_cm-1": 162, "symmetry": "B2", "area_percent_of_strongest": null, "kinetic_energy_and_motion": "Se 89%; bends PSe₄ groups"}, {"frequency_cm-1": 177, "symmetry": "E", "area_percent_of_strongest": null, "kinetic_energy_and_motion": "Se 80%, Ag 17%; bends PSe₄ groups"}, {"frequency_cm-1": 192, "symmetry": "B1", "area_percent_of_strongest": null, "kinetic_energy_and_motion": "Se 78%, Ag 22%; bends PSe₄ groups"}, {"frequency_cm-1": 217, "symmetry": "A1", "area_percent_of_strongest": null, "kinetic_energy_and_motion": "Se 100%; stretches P–Se symmetrically"}, {"frequency_cm-1": 375, "symmetry": "E", "area_percent_of_strongest": null, "kinetic_energy_and_motion": "P 83%, Se 17%; stretches P–Se antisymmetrically"}, {"frequency_cm-1": 381, "symmetry": "B2", "area_percent_of_strongest": null, "kinetic_energy_and_motion": "P 84%, Se 16%; stretches P–Se antisymmetrically"}], "optical_modes_by_where_symmetry_allows_them": {"Raman": "2A1 + 2B1", "Raman and infrared": "4B2 + 6E", "neither Raman nor infrared": "A2"}, "mean_electronic_permittivity": 8.89}, "ground_state": {"method": "r²SCAN+rVV10", "program": "dft", "energy_above_hull_meV_per_atom": 41, "magnetic_order": "none"}, "notes_on_the_results": {"notes": ["Its lines under 50 cm⁻¹ aren't counted among the strongest, in the shares or in the efficiencies. They lie close to the laser's own line, and their areas go nearly as the inverse square of an unsure frequency. As calculated, and in percent of the strongest line above 50 cm⁻¹, the area is 8 at 34 cm⁻¹.", "By the unsettled areas, the line of largest area above 50 cm⁻¹, at 217 cm⁻¹ and of symmetry A1, has an efficiency of 38984 × 10⁻⁹ per cm and steradian, and 67% of the area of all the transverse lines above 50 cm⁻¹. Together, they have 58461 × 10⁻⁹ per cm and steradian.", "No strongest line or area counts as a value, since the structure is unstable as calculated.", "In the vibration at 217 cm⁻¹, with the largest move of an atom taken as 0.1 Å, the first-order changes of length include +0.10 Å for P–Se (2.23 Å long) and −0.04 Å for Ag–Se (2.61 to 2.69 Å long).", "For the three strongest lines above 50 cm⁻¹ by the unsettled areas, the sites with at least 15% of the kinetic energy are: Se (100%) in the A1 line at 217 cm⁻¹; Se (80%) and Ag2 (17%) in the E line at 177 cm⁻¹; Se (89%) in the B2 line at 162 cm⁻¹. An element's sites are numbered in the structure's order.", "With a least direct gap of only 0.74 eV in r²SCAN+rVV10, the Raman strengths are rough, and in our test a gap of 1.2 eV gave ZnO the wrong strongest line. They grow fast as a gap narrows, so any error in the gap shows in them, and a laser of 2.33 eV that is near the real gap, or above it, gives other strengths, by resonance.", "An imaginary frequency means that in r²SCAN+rVV10 the crystal would distort along that vibration. Moving the atoms along the vibration at 26i cm⁻¹ would lower the space group to Cm or C2, or further, depending on how its components are combined.", "Polar modes are given at their transverse frequencies, with only the Raman area that is scattered within about 15 cm⁻¹ of those. Their longitudinal and oblique waves scatter at other frequencies, up to 393 cm⁻¹, and are left out of the lines, the total and the shares.", "The remaining notes are on the crystal's structure and ground state.", "Another structure of this formula, one from the Materials Project in space group Pmn2_1, lies 26 meV per atom below the crystal."]}, "run_times": {"this_property": ["r²SCAN+rVV10 finite-difference Γ-point phonons with their ground state, 2 runs (8 atoms): 80 s (200 k-points) and 4.3 min (800 k-points) on 16 vCPUs (AMD EPYC).", "r²SCAN DFPT permittivity and Born charges with their ground state (8 atoms, 200 k-points, 600-point k-mesh for the density and further k-points of its own for the field's response): 61 s on 16 vCPUs (AMD EPYC).", "r²SCAN DFPT Raman tensors and χ⁽²⁾ with their ground state (8 atoms, 4×4×4 k-mesh, 11×11×11 k-mesh for the density and further k-points of its own for the field's response): 14 min on 16 vCPUs (Intel Xeon).", "Together these used 5.4 vCPU-hours."]}}